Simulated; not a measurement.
{"formula": "AgNiTc2O8", "space_group": "C2/m", "property": "Bader charges", "method": {"name": "r²SCAN+U (U = 2.4 eV on Ni), with Bader's analysis of the density", "program": "our DFT code", "known_error": "In our tests on over 100 crystals, our DFT code's and VASP's mean charges of an element differed by 0.01 e in the median, and by about 0.3 e at most, in perchlorates, where our DFT code's match a calculation with all the electrons."}, "notes": ["Sites are numbered by element in the order of the structure's list, and are given only where an element's atoms differ by 0.05 e or more.", "A Bader charge is not an oxidation state: in a salt it's usually smaller, and in an alloy it also counts how the atoms share the space.", "Our own script averages the atoms' charges, and gives any maximum of the density on a bond between two like atoms of a non-metal or metalloid to those atoms.", "Electrons between the atoms, as in an electride, count as an atom's unless the density has a maximum there.", "The remaining notes are on the crystal's structure and ground state.", "r²SCAN+U can choose the wrong magnetic order, or give one to a crystal that really has none.", "With a U, an order of the d orbitals can distort a crystal far more than it really does."], "caution": "The crystal's structure or ground state is in some doubt; see the notes after the results.", "values": {"mean_charges_e": {"Ag": 0.85, "Ni": 1.41, "Tc": 2.49, "O": -0.91}, "charges_of_unlike_sites_e": {"O1": -0.89, "O2": -0.83, "O3": -0.95}, "mean_basin_volumes_Å3": {"Ag": 17.8, "Ni": 8.7, "Tc": 11.7, "O": 15.3}}, "structure": {"cell": {"a": 8.769, "b": 5.743, "c": 6.892, "beta": 90.78}, "sites": [["Ag", "2a", 0, 0, 0], ["Ni", "2c", 0, 0, 0.5], ["Tc", "4i", 0.3568, 0, 0.2704], ["O", "4i", 0.2254, 0, 0.4562], ["O", "4i", 0.259, 0, 0.0528], ["O", "8j", 0.0286, 0.2489, 0.7125]], "relaxed_in": "r²SCAN+U (U = 2.4 eV on Ni)", "starting_structure": "a calculated one from the Alexandria database"}, "ground_state": {"method": "r²SCAN+U", "program": "our DFT code", "energy_above_hull_meV_per_atom": 58, "magnetic_order": "ferromagnetic"}, "notes_on_the_results": {"notes": ["The remaining notes are on the crystal's structure and ground state.", "The crystal's relaxation moved far from the starting structure.", "The crystal's relaxation began in space group P-3m1 with 12 atoms in the primitive cell, and didn't keep that symmetry.", "The crystal comes out as a metal with its U, which suits insulators: a U favours moments, and an order of charges or orbitals that would open a gap can be missed."]}, "run_times": {"this_property": ["Our DFT code, r²SCAN+U single point with Bader charges (12 atoms, 480 k-points, spin-polarised): 59 s on 16 vCPUs (Intel Xeon)."]}}